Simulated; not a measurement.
{"material": "amorphous SiO₂/largely crystalline HfO₂ with an oxide layer of 75% Gd and 25% In", "family": "dipole layers between amorphous silica and largely crystalline hafnia", "design": {"dopant": "Gd", "codopant": "In", "share": 25}, "added_cations_1e14_per_cm2": {"Gd": 5.44, "In": 1.81}, "method": "Learned potentials made this structure. NEP89 quenched the two films, and PET-MAD relaxed them, and then, with every mass set to 25 u, melted the middle of the stack at 5000 K, held it at 3200 K for 4.5 ps, cooled it to 1400 K in 9 ps and then to 100 K, and relaxed it. r²SCAN in VASP at 420 eV (PAW, Γ point, dipole correction) then relaxed it for up to 12 steps, towards 0.12 eV/Å. Atoms tagged 0 stayed where the potentials put them, and those tagged 2 moved as one body. A threshold shift is the vacuum step of a blank, which is the same stack with a layer of HfO₂, less this stack's. The learned potential is poor for open 4f shells, so it melted Y in place of Gd, and only the DFT relaxation tells the two apart. There Gd is trivalent, with its 4f electrons held in the core, so their levels are left out of the gap. Our DFT code has no PAW file of Eu, Gd or Yb with 4f in the core, so VASP calculated these cells. The undoped ones are our DFT code's.", "check_against_measurements": "This method missed its check: for six elements, differences between mean shifts were 0.32 V off, where 0.25 was allowed and predicting no change gives 0.44. That supports a large change's direction, and not its size. The other quantities are unchecked. Measured with Gd alone, in other stacks: about −0.35 V from a cap of unknown dose, though +0.11 V without the gate's silicon overlayer (Caraveo-Frescas et al., Applied Physics Letters, 2012). No measured shift was compared for In.", "limits": "There is no silicon channel, gate metal or fixed charge, and the layer was put at the interface by hand. The potentials have no explicit long-range electrostatics. PET-MAD's energies favour large dipoles more than r²SCAN's do, so it probably exaggerates differences between layers. The slab's free faces can set its gap. The melt's height is fixed by an assumed volume for each oxide, which the added thickness mostly repeats.", "note": "This is one small glass. Its step scatters from glass to glass by 0.6 to 1.2 V, depending on the layer, so only the mean of many is a prediction. A state's shares are of its weight inside VASP's PAW spheres, and another division would give other shares.", "zero_of_the_shifts": "The blank only adds HfO₂ to HfO₂, which should shift nothing, yet its vacuum step lies 0.26 ± 0.05 V from that of the stack with no layer, for an unknown cause. So the zero of these shifts is unsure by about that much, and those from the blank were mostly more negative than the measured ones.", "threshold_shift_of_all_cells_V": {"mean": -0.324, "standard_error": 0.075, "cells": 127, "mean_from_the_stack_with_no_layer": -0.064}, "r2SCAN": {"vacuum_step_hafnia_less_silica_eV": -1.672, "slab_gap_eV": 3.617, "highest_filled_state_shares": {"O": 0.97, "Si": 0.01, "Hf": 0.0, "Gd": 0.02, "In": 0.0}, "lowest_empty_state_shares": {"O": 0.4, "Si": 0.02, "Hf": 0.06, "Gd": 0.1, "In": 0.42}, "threshold_shift_V": 0.569, "largest_force_left_eV_per_angstrom": 0.107, "dopants": {"Gd": {"effective_coordination_number": 5.07, "oxygen_bond_angstrom": 2.279, "share_of_its_oxygens_on_Si": 0.44, "share_of_its_oxygens_on_Hf": 0.6}, "In": {"effective_coordination_number": 4.3, "oxygen_bond_angstrom": 2.142, "share_of_its_oxygens_on_Si": 0.57, "share_of_its_oxygens_on_Hf": 0.29}}, "Si_O_Si_bridges": 40, "oxygens_on_one_Si": 16, "O_O_bonds": 0}, "structure_from_the_learned_potentials": {"cell_angstrom": [10.5, 10.5, 29.0], "elements": "O Si O Si O O Si Si O Si O Si O O O O Si O O O O Si Si O O O Si O O O O O Si O O O O Si O O O O Si O O Si Si Si O O O Si O O Si O O O O O O Si Si O O O O O Si Si Si Si O O O O O Hf O Hf O Hf O O O O Hf O O O Hf O O O Hf Hf O O O O O Hf O O O Hf O O O O O Hf Hf Hf Hf Hf Hf O O Hf O O O O Hf Hf O Hf O O Hf O Hf O O O O Hf Hf Hf O O O O Gd O O O O In Gd O Gd O O Gd O O O O O In Gd Gd", "tags": "11000111100000111010100001100110101010001001010000001100100111111111110012121112111122121221121111122122122212211212212221221212222211112212121111111111111111111111", "positions_angstrom": [[9.501, 9.354, 12.37], [6.118, 1.186, 10.406], [5.775, 4.204, 5.437], [0.482, 7.724, 6.081], [7.397, 4.171, 7.447], [2.972, 3.416, 9.696], [4.396, 7.744, 11.765], [0.538, 8.862, 12.066], [3.939, 7.75, 17.826], [7.151, 4.893, 6.0], [1.87, 5.605, 8.316], [2.647, 4.184, 8.326], [4.549, 8.046, 6.338], [10.038, 4.964, 7.312], [6.782, 2.379, 9.498], [7.481, 5.242, 10.047], [6.488, 6.509, 9.706], [0.224, 9.252, 5.536], [7.596, 7.736, 9.685], [6.677, 8.81, 7.451], [6.705, 1.065, 11.884], [1.114, 0.074, 5.989], [10.056, 5.0, 5.681], [2.691, 8.866, 8.242], [0.391, 0.531, 7.357], [1.657, 9.122, 15.898], [3.75, 2.737, 15.529], [0.072, 7.45, 7.656], [1.223, 1.496, 5.208], [10.07, 5.967, 9.766], [1.519, 2.059, 11.125], [8.544, 4.627, 5.176], [2.513, 9.402, 9.755], [0.797, 4.043, 5.2], [4.502, 1.537, 10.625], [3.434, 2.932, 5.492], [6.678, 10.214, 9.707], [5.918, 7.465, 6.97], [4.088, 4.281, 7.591], [10.306, 6.548, 5.198], [1.45, 9.708, 13.156], [8.363, 1.619, 7.542], [0.286, 5.98, 8.337], [9.675, 3.567, 10.531], [2.669, 10.062, 6.042], [10.185, 6.129, 13.144], [9.507, 0.617, 8.164], [7.537, 9.067, 8.797], [5.611, 6.534, 8.262], [2.092, 7.518, 6.029], [8.942, 9.605, 8.269], [4.738, 3.371, 6.394], [9.814, 1.691, 12.349], [9.903, 1.159, 9.66], [7.131, 2.637, 7.932], [1.788, 3.089, 7.454], [9.562, 6.783, 14.51], [5.706, 2.26, 7.165], [6.842, 6.506, 6.032], [9.007, 5.611, 12.147], [3.683, 8.746, 10.667], [10.366, 2.109, 10.915], [4.623, 7.45, 16.321], [3.551, 7.388, 15.13], [0.683, 4.882, 13.554], [1.109, 9.059, 10.541], [5.504, 6.832, 10.942], [2.591, 0.498, 9.473], [2.92, 1.878, 10.259], [9.021, 5.043, 10.611], [1.808, 2.898, 5.816], [3.081, 8.616, 6.676], [5.636, 6.189, 16.314], [2.065, 8.942, 23.82], [0.161, 0.126, 18.151], [5.565, 8.94, 23.816], [5.489, 7.942, 19.839], [0.425, 6.792, 19.756], [9.122, 7.912, 19.837], [3.816, 2.542, 23.382], [0.178, 2.941, 18.054], [3.829, 1.356, 19.732], [1.394, 5.741, 15.93], [7.307, 5.451, 18.205], [3.818, 4.012, 21.991], [7.318, 4.011, 22.0], [5.663, 4.164, 18.068], [2.074, 6.499, 23.764], [2.096, 5.338, 20.145], [0.315, 4.015, 22.003], [7.315, 2.538, 23.386], [3.816, 5.028, 18.209], [2.249, 2.616, 19.496], [9.065, 6.498, 23.771], [3.827, 6.589, 19.668], [0.283, 1.513, 19.593], [5.686, 0.154, 20.102], [7.326, 0.202, 17.914], [7.476, 2.88, 17.951], [2.069, 3.691, 23.812], [7.319, 1.286, 21.8], [5.62, 9.337, 18.332], [3.824, 6.54, 21.805], [0.308, 1.289, 21.805], [9.039, 2.652, 19.943], [5.568, 5.129, 22.288], [0.313, 9.26, 22.006], [7.318, 6.538, 21.809], [5.39, 8.909, 16.213], [3.814, 9.26, 21.999], [9.063, 3.689, 23.82], [9.081, 4.19, 18.491], [1.932, 4.138, 18.222], [3.817, 7.791, 23.392], [0.446, 7.582, 16.01], [0.315, 7.794, 23.399], [9.065, 5.13, 22.295], [2.037, 0.195, 20.138], [5.567, 1.246, 23.752], [7.316, 7.79, 23.396], [3.814, 1.285, 21.8], [8.946, 0.131, 20.062], [7.318, 9.258, 22.001], [5.567, 6.496, 23.765], [9.098, 9.262, 18.319], [0.314, 2.542, 23.39], [2.482, 3.108, 16.544], [5.566, 10.374, 22.282], [0.318, 6.541, 21.814], [9.063, 8.941, 23.824], [2.064, 10.377, 22.288], [5.563, 3.688, 23.812], [7.274, 6.792, 19.754], [0.379, 7.966, 18.012], [5.387, 2.659, 19.403], [9.003, 5.402, 20.175], [2.064, 1.25, 23.756], [9.064, 10.378, 22.289], [7.355, 1.507, 19.617], [2.068, 5.131, 22.29], [0.317, 5.396, 18.344], [9.062, 1.247, 23.763], [8.989, 4.867, 16.457], [5.601, 5.384, 20.105], [7.782, 6.691, 16.232], [2.192, 7.852, 19.818], [9.534, 2.199, 15.389], [5.217, 2.956, 16.4], [9.14, 8.506, 16.357], [0.104, 3.993, 15.455], [10.046, 0.505, 14.001], [3.364, 6.772, 12.493], [7.458, 1.637, 16.014], [0.603, 7.266, 12.444], [3.678, 1.189, 15.008], [2.089, 9.409, 18.222], [3.973, 0.096, 18.17], [5.128, 8.793, 12.827], [3.687, 3.84, 14.349], [7.298, 8.074, 18.088], [7.876, 0.17, 14.477], [2.788, 5.633, 14.112], [3.36, 9.615, 14.391], [7.249, 9.731, 12.643]]}, "structure_after_r2SCAN": {"cell_angstrom": [10.5, 10.5, 29.0], "elements": "O Si O Si O O Si Si O Si O Si O O O O Si O O O O Si Si O O O Si O O O O O Si O O O O Si O O O O Si O O Si Si Si O O O Si O O Si O O O O O O Si Si O O O O O Si Si Si Si O O O O O Hf O Hf O Hf O O O O Hf O O O Hf O O O Hf Hf O O O O O Hf O O O Hf O O O O O Hf Hf Hf Hf Hf Hf O O Hf O O O O Hf Hf O Hf O O Hf O Hf O O O O Hf Hf Hf O O O O Gd O O O O In Gd O Gd O O Gd O O O O O In Gd Gd", "tags": "11000111100000111010100001100110101010001001010000001100100111111111110012121112111122121221121111122122122212211212212221221212222211112212121111111111111111111111", "positions_angstrom": [[9.6, 9.207, 12.223], [6.122, 1.222, 10.426], [5.775, 4.204, 5.437], [0.482, 7.724, 6.081], [7.397, 4.171, 7.447], [2.966, 3.433, 9.706], [4.463, 7.74, 11.637], [0.62, 8.714, 11.921], [4.228, 7.542, 17.579], [7.151, 4.893, 6.0], [1.87, 5.605, 8.316], [2.647, 4.184, 8.326], [4.549, 8.046, 6.338], [10.038, 4.964, 7.312], [6.79, 2.388, 9.496], [7.498, 5.2, 9.999], [6.517, 6.466, 9.667], [0.224, 9.252, 5.536], [7.586, 7.731, 9.685], [6.677, 8.81, 7.451], [6.714, 1.11, 11.894], [1.114, 0.074, 5.989], [10.056, 5.0, 5.681], [2.691, 8.866, 8.242], [0.391, 0.531, 7.357], [1.924, 8.968, 15.672], [4.009, 2.648, 15.225], [0.072, 7.45, 7.656], [1.223, 1.496, 5.208], [10.063, 5.919, 9.756], [1.537, 2.04, 11.132], [8.544, 4.627, 5.176], [2.572, 9.436, 9.718], [0.797, 4.043, 5.2], [4.512, 1.562, 10.626], [3.434, 2.932, 5.492], [6.712, 10.214, 9.751], [5.918, 7.465, 6.97], [4.088, 4.281, 7.591], [10.306, 6.548, 5.198], [1.553, 9.524, 13.013], [8.363, 1.619, 7.542], [0.286, 5.98, 8.337], [9.678, 3.494, 10.52], [2.669, 10.062, 6.042], [10.323, 5.976, 12.964], [9.507, 0.617, 8.164], [7.537, 9.067, 8.797], [5.611, 6.534, 8.262], [2.092, 7.518, 6.029], [8.942, 9.605, 8.269], [4.738, 3.371, 6.394], [9.84, 1.542, 12.326], [9.925, 1.12, 9.654], [7.131, 2.637, 7.932], [1.788, 3.089, 7.454], [9.785, 6.661, 14.343], [5.706, 2.26, 7.165], [6.842, 6.506, 6.032], [9.022, 5.503, 12.109], [3.794, 8.829, 10.6], [10.38, 2.048, 10.921], [4.933, 7.231, 16.094], [3.876, 7.238, 14.902], [0.828, 4.716, 13.288], [1.175, 9.006, 10.424], [5.507, 6.737, 10.881], [2.625, 0.531, 9.445], [2.931, 1.898, 10.261], [9.024, 4.964, 10.57], [1.808, 2.898, 5.816], [3.081, 8.616, 6.676], [5.896, 5.926, 16.136], [2.384, 8.705, 23.516], [0.483, -0.078, 17.899], [5.884, 8.703, 23.512], [5.807, 7.699, 19.551], [0.716, 6.55, 19.469], [9.448, 7.686, 19.592], [4.135, 2.306, 23.078], [0.496, 2.726, 17.811], [4.165, 1.125, 19.444], [1.633, 5.661, 15.596], [7.632, 5.277, 17.956], [4.137, 3.775, 21.687], [7.636, 3.774, 21.696], [5.97, 4.021, 17.83], [2.393, 6.262, 23.46], [2.4, 5.09, 19.87], [0.634, 3.778, 21.699], [7.634, 2.301, 23.082], [4.1, 4.814, 17.962], [2.585, 2.362, 19.177], [9.384, 6.261, 23.467], [4.126, 6.368, 19.389], [0.605, 1.299, 19.314], [5.992, -0.075, 19.838], [7.598, 0.027, 17.675], [7.736, 2.727, 17.718], [2.388, 3.454, 23.508], [7.638, 1.049, 21.496], [5.963, 9.124, 18.075], [4.142, 6.304, 21.502], [0.627, 1.052, 21.501], [9.344, 2.414, 19.64], [5.887, 4.893, 21.984], [0.632, 9.024, 21.702], [7.637, 6.302, 21.505], [5.822, 8.62, 16.018], [4.133, 9.023, 21.695], [9.382, 3.453, 23.516], [9.389, 3.971, 18.203], [2.237, 3.917, 17.978], [4.136, 7.555, 23.088], [0.692, 7.461, 15.756], [0.634, 7.557, 23.095], [9.384, 4.894, 21.992], [2.37, -0.029, 19.861], [5.886, 1.01, 23.448], [7.634, 7.554, 23.092], [4.133, 1.049, 21.496], [9.251, -0.093, 19.785], [7.636, 9.021, 21.698], [5.886, 6.259, 23.461], [9.418, 9.081, 18.086], [0.633, 2.306, 23.086], [2.692, 3.019, 16.196], [5.885, 10.137, 21.979], [0.636, 6.304, 21.51], [9.382, 8.705, 23.52], [2.383, 10.141, 21.985], [5.882, 3.452, 23.508], [7.609, 6.591, 19.484], [0.634, 7.739, 17.745], [5.681, 2.432, 19.111], [9.338, 5.168, 19.886], [2.382, 1.014, 23.452], [9.383, 10.141, 21.986], [7.648, 1.31, 19.34], [2.387, 4.894, 21.986], [0.643, 5.168, 18.05], [9.38, 1.011, 23.459], [9.277, 4.708, 16.219], [5.912, 5.148, 19.81], [8.039, 6.565, 15.976], [2.479, 7.591, 19.55], [9.693, 2.058, 15.23], [5.442, 2.855, 16.141], [9.447, 8.489, 16.085], [0.358, 3.819, 15.197], [10.188, 0.27, 13.964], [3.346, 6.855, 12.345], [7.567, 1.534, 15.74], [0.676, 7.106, 12.194], [3.95, 1.09, 14.742], [2.423, 9.174, 17.962], [4.331, -0.116, 17.874], [5.278, 8.72, 12.686], [3.966, 3.747, 14.032], [7.661, 7.901, 17.874], [8.011, -0.018, 14.307], [2.987, 5.522, 13.877], [3.54, 9.492, 14.145], [7.377, 9.678, 12.404]]}, "run_times": ["melt and quench of 2 cells with the learned potential PET-MAD, 64 runs (164 atoms): 2,525 to 8,018 s each on 4 vCPUs (AMD EPYC, Intel Xeon).", "r²SCAN relaxation in VASP, 128 runs (164 atoms): 1,011 to 12,956 s each on 16 vCPUs (AMD EPYC, Intel Xeon).", "HSE06 single point in VASP, 4 runs (164 atoms): 1,352 to 2,880 s each on 16 vCPUs (AMD EPYC)."]}